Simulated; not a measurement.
{"formula": "GaS", "space_group": "P6_3/mmc", "property": "relaxed structure and ground state", "method": {"name": "rVV10", "program": "VASP 6.6.1", "in_general": "The crystal is relaxed with density functional theory in VASP, a plane-wave PAW code, using rVV10, a nonlocal van der Waals functional, with spin. DFT starts from a learned potential's guess (PET-MAD or PET-OMat) where that lies near the starting structure, and from the starting structure too where the guess goes far. A few collinear magnetic orders are tried wherever a moment survives, and the relaxation keeps the starting symmetry unless such an order lowers it. All this is at 0 K, for perfectly ordered crystals, without zero-point energy, spin–orbit coupling or a Hubbard U. VASP gives the energies, forces and stresses, and our own optimiser moves the atoms and the cell, with the stress corrected for the finite cutoff."}, "values": {"volume_Å3_per_atom": 22.44, "density_g_per_cm3": 3.77, "formation_energy_eV_per_atom": -0.673, "band_gap_eV": 1.14, "least_direct_gap_eV": 1.14, "magnetic_order": "none"}, "structure": {"cell": {"a": 3.654, "c": 15.527}, "sites": [["Ga", "4f", "1/3", "2/3", 0.1701], ["S", "4f", "1/3", "2/3", 0.6]], "relaxed_in": "rVV10", "starting_structure": "a measured one from the Crystallography Open Database", "before_relaxation": {"space_group": "P6_3/mmc", "cell": {"a": 3.585, "c": 15.5}, "sites": [["Ga", "4f", "1/3", "2/3", 0.17], ["S", "4f", "1/3", "2/3", 0.6]]}}, "measured": ["Measured at an unlisted temperature: a = 3.585 Å and c = 15.500 Å (Wyckoff, Crystal Structures, volume 1, 1963; COD 9008966). The relaxed volume is 4.1% larger. In the measured cell, the relaxed fractional coordinates put every atom within 0.01 Å of its measured place."], "notes_on_the_results": {"notes": ["Relaxed GaS: space group P6_3/mmc, 8 atoms in the primitive cell, 22.44 Å³ per atom, 3.77 g/cm³", "Neighbours: Ga has 3 S at 2.37 Å and 1 Ga at 2.48 Å [GaS₃, with angles of 101°]. S has 3 Ga at 2.37 Å.", "The strongest bonds, judged by their lengths, form layers, and the shortest contact between those is S–S at 3.76 Å.", "Formation energy: −0.673 eV per atom, from α-Ga (space group Cmce) and orthorhombic S₈ (space group Fddd).", "Magnetism: no moments survive from a start with parallel spins.", "Band gap (rVV10): 1.14 eV, direct, at Γ."]}, "run_times": {"this_calculation": ["VASP, rVV10 single point (8 atoms, 50 k-points, spin-polarised, light settings): 31 s on 16 vCPUs (AMD EPYC).", "The learned potential PET-OMat, finite-difference Hessian to precondition DFT's relaxation, 2 runs (8 atoms): 8 to 9 s each on 4 vCPUs.", "VASP, rVV10 relaxation, 2 runs (8 atoms): 95 s (128 k-points, 3 steps) and 2.0 min (50 k-points, 5 steps) on 16 vCPUs (AMD EPYC).", "VASP, rVV10 single point with band energies (8 atoms, 98 k-points, bands at 59 k-points): 50 s on 16 vCPUs (AMD EPYC).", "Together these used 80 vCPU-minutes."]}}